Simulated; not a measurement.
{"formula": "CsCu2I3", "space_group": "Cmcm", "property": "electric field gradients and quadrupole couplings", "method": {"name": "r²SCAN+rVV10", "program": "dft", "known_error": "In our tests on 74 crystals, 83 quadrupole couplings of various elements lay typically 10% from the measured ones, and within 25% four times in five, though small ones can be far off."}, "notes": ["The gradients are for atoms at rest. Vzz is the tensor's principal value of largest size. A coupling is the size of eQVzz/h, for the isotope's tabulated quadrupole moment Q (Stone, IAEA, INDC(NDS)-0833, 2021). A site's number counts its element's sites in the structure's order.", "Spin–orbit coupling is left out, which can move the gradients at and beside I. In our tests it moved some heavy elements' by next to nothing, and Bi's in Bi₂Se₃ by over half.", "The remaining notes are on the crystal's structure and ground state.", "r²SCAN binds monovalent Cu in halides too weakly against divalent Cu and the metal, by 0.3 to 0.5 eV for each Cu atom in our tests against measurement. So it makes the real CuCl, CuBr and CuI unstable, and halides with less Cu too stable.", "r²SCAN+rVV10 puts Cu's and Ag's filled d levels too high, so such a compound's gap is typically 1 to 2 eV too narrow, and can close."], "caution": "Some of these results are doubtful; see the notes after them.", "structure": {"cell": {"a": 10.077, "b": 13.066, "c": 6.178}, "sites": [["Cs", "4c", 0, 0.1625, 0.25], ["Cu", "8e", 0.3709, 0, 0], ["I", "4c", 0, 0.63, 0.25], ["I", "8g", 0.2219, 0.8846, 0.25]], "relaxed_in": "r²SCAN+rVV10", "starting_structure": "a measured one from the Crystallography Open Database"}, "values": {"sites": {"Cs": {"Vzz_1e21_V_per_m2": 2.46, "asymmetry": 0.35, "isotope": "133Cs", "quadrupole_coupling_size_MHz": 0.204, "highest_NQR_line_MHz": 0.043}, "Cu": {"Vzz_1e21_V_per_m2": -1.52, "asymmetry": 0.72, "Vzz_axis": "at 90° to its shortest bond (to Cu)", "isotope": "63Cu", "quadrupole_coupling_size_MHz": 8.09, "highest_NQR_line_MHz": 4.38}, "I1": {"Vzz_1e21_V_per_m2": -19.8, "asymmetry": 0.3, "isotope": "127I", "quadrupole_coupling_size_MHz": 329, "highest_NQR_line_MHz": 97.1}, "I2": {"Vzz_1e21_V_per_m2": -18.5, "asymmetry": 0.91, "isotope": "127I", "quadrupole_coupling_size_MHz": 308, "highest_NQR_line_MHz": 82.5}}}, "ground_state": {"method": "r²SCAN+rVV10", "program": "dft", "energy_above_hull_meV_per_atom": 6, "magnetic_order": "none"}, "notes_on_the_results": {"notes": ["By Löwdin's projections, Cu's d orbitals hold 9.90 electrons, and dxy + dx²−y² − (dxz + dyz)/2 − dz² is −0.02, with z along the axis of Vzz. These counts move charge from anions to cations, so they compare only between sites with like neighbours, and to about 0.03 electron. A positive imbalance makes Vzz more positive, but uneven p orbitals, which aren't counted, often outweigh it.", "Where the asymmetry is near 1, Vzz's sign and axis say little."]}, "run_times": {"this_property": ["r²SCAN+rVV10 single point with electric field gradients (12 atoms, 90 k-points): 35 s on 4 vCPUs (AMD EPYC).", "r²SCAN+rVV10 single point (12 atoms, 90 k-points): 48 s on 4 vCPUs (AMD EPYC).", "Together these used 5.5 vCPU-minutes."]}}